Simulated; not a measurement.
{"formula": "Zn4TeSe3", "space_group": "P-43m", "property": "surface energy and band edges", "of": {"face": "(2 1 1)", "terminations": ["half a plane of Zn2Se2, with ZnTeSe at 1.20 Å beneath it as cut", "half a plane of Zn2Se2, with Zn at 1.07 Å beneath it as cut"]}, "method": {"name": "r²SCAN+rVV10 on a slab", "program": "dft"}, "notes": ["The cut leaves half of one plane on each side, and a face that ends in a whole plane can have very different values.", "The cut breaks 7.4 Zn–Se (2.46 Å) and 2.5 Zn–Te (2.58 Å) bonds per nm², for the two new faces together.", "The slab's two sides differ, so its energy and stress are their means, and any pair of numbers is in the order of the terminations.", "The slab is bare and stoichiometric. A learned potential (PET-OMat) chose its cut.", "The values leave out spin–orbit coupling.", "The remaining notes are on the crystal's structure and ground state.", "The gap in r²SCAN+rVV10 is typically 20 to 30% too narrow, by our tests.", "With spin–orbit coupling a gap in r²SCAN+rVV10 is usually too narrow, so it needn't be nearer the real one than the gap without."], "caution": "Some of these results are doubtful; see the notes after them.", "values": {"mean_surface_energy_J_per_m2": null, "ionisation_energy_eV": null, "electron_affinity_eV": null}, "structure": {"cell": {"a": 5.754}, "sites": [["Zn", "4e", 0.2591, 0.2591, 0.2591], ["Te", "1a", 0, 0, 0], ["Se", "3c", 0, 0.5, 0.5]], "relaxed_in": "r²SCAN+rVV10", "starting_structure": "an ordered model of a disordered alloy, made by putting other elements into a structure from the Materials Project or the Crystallography Open Database and relaxing it with the learned potential PET-OMat", "slab": {"atoms": 64, "thickness_A": 18.8, "surface_cell": {"a": 8.14, "b": 9.97, "gamma": 90.0}}}, "ground_state": {"method": "r²SCAN+rVV10", "program": "dft", "energy_above_hull_meV_per_atom": 20, "magnetic_order": "none"}, "notes_on_the_results": {"notes": ["As cut, the slab has an electric field inside, from a polar cut or from charge that passes between its sides, and it wasn't relaxed. Another termination of this face needn't have one. Such a field tilts a slab's levels, and makes its energy depend on its thickness. So its figures are unreliable, and none is given as a value."], "on_the_method": {"known_error": "None applies, since it gives no value."}}, "run_times": {"this_property": ["The learned potential PET-OMat, first guess at the structure, which DFT may not use (8 atoms): 8 s on 4 vCPUs (Intel Xeon).", "The learned potential PET-OMat, screening and relaxations of candidate slabs, 4 runs (at most 128 atoms): from 70 s (1 face) to 2.9 min (9 faces) on 16 vCPUs, summing to 7.7 min.", "r²SCAN+rVV10 single point, 20 runs: from 10 s (8 atoms, 171 k-points) to 8.4 min (128 atoms, 21 k-points, cell with vacuum) on 16 vCPUs (AMD EPYC), summing to 49 min.", "r²SCAN+rVV10 single point, 6 runs: from 9 s (8 atoms, 72 k-points) to 1.7 min (8 atoms, 1,176 k-points) on 4 vCPUs (AMD EPYC), summing to 3.4 min.", "r²SCAN+rVV10 relaxation in a fixed cell, 4 runs (cell with vacuum, 4 steps): from 19 s (24 atoms, 9 k-points) to 29 s (24 atoms, 6 k-points) on 16 vCPUs, summing to 92 s.", "r²SCAN+rVV10 single point with band energies, 2 runs (cell with vacuum): 45 s (32 atoms, 16 k-points, bands at 24 k-points) and 61 s (40 atoms, 12 k-points, bands at 22 k-points) on 16 vCPUs (AMD EPYC).", "r²SCAN+rVV10 single point with band energies (8 atoms, 54 k-points, bands at 1 k-point): 8 s on 4 vCPUs (AMD EPYC).", "HSE06 single point (8 atoms, 54 k-points): 13 s on 16 vCPUs (AMD EPYC).", "HSE06 single point, 2 runs (24 atoms, cell with vacuum): 5.7 min (6 k-points) and 7.1 min (9 k-points) on 16 vCPUs (AMD EPYC).", "Together these used 20 vCPU-hours.", "These runs were for 7 cuts of its faces together."]}}